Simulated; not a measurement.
{"formula": "YbSbI6", "space_group": "C2", "property": "Mössbauer parameters", "of": {"nucleus": "121Sb"}, "method": {"name": "r²SCAN+rVV10", "program": "dft", "known_error": "In our tests its isomer shifts missed 16 measured ones by 0.5 mm/s on average, and its quadrupole couplings missed 83 measured ones of various elements, three of them Sb's, by 10% in the median."}, "notes": ["The parameters are for atoms at rest. Velocities are for the γ ray of 37.13 keV. The coupling is eQVzz, for the ground level's tabulated quadrupole moment Q of −543 mb (Stone, IAEA, INDC(NDS)-0833, 2021).", "The hyperfine field rests on the calculated magnetic order, leaves out its orbital and dipolar parts, and isn't given as a value. At Sb in Pd₂MnSb it was 15% too large (Phys. Rev. C 13, OSTI 7362589).", "The isomer shift is against InSb, from the density at the nucleus by a straight line that is fitted to the measured shifts of 16 sites. In our tests that line put InSb itself at +0.47 mm/s, and not at zero. How well it ranks similar crystals hasn't been tested.", "Spin–orbit coupling is left out, which can move the gradients at and beside Yb, Sb and I. In our tests it moved some heavy elements' by next to nothing, and Bi's in Bi₂Se₃ by over half.", "The gradients are those of the magnetic state, whose order, uneven filling of the orbitals or slight distortion can give a site a gradient or an asymmetry that the structure's symmetry forbids.", "The remaining notes are on the crystal's structure and ground state.", "r²SCAN binds trivalent Yb too weakly, by about 0.6 eV for each Yb atom beyond its usual error, and divalent YbCl₂ by 0.4, in our tests against measurement. It also puts Yb's filled 4f levels too high, which narrows the gap of a compound of divalent Yb or closes it.", "r²SCAN+rVV10 can give a metal moments that are too large, or that the real one lacks, and can choose the wrong order."], "caution": "The crystal's structure or ground state is in some doubt; see the notes after the results.", "structure": {"cell": {"a": 7.411, "b": 12.908, "c": 7.34, "beta": 110.04}, "sites": [["Yb", "2a", 0, 0, 0], ["Sb", "2a", 0, 0.3324, 0], ["I", "4c", 0.2453, 0.1671, 0.2557], ["I", "4c", 0.2469, 0.3347, 0.7501], ["I", "4c", 0.2459, 0.9958, 0.7467]], "relaxed_in": "r²SCAN+rVV10", "starting_structure": "a guess, made by putting other elements into another crystal's structure, and relaxing or resizing it with learned potentials"}, "values": {"sites": {"Sb": {"isomer_shift_mm_per_s": -7.46, "quadrupole_coupling_mm_per_s": 0.52, "Vzz_1e21_V_per_m2": -1.2, "asymmetry": 0.36, "Vzz_axis": "along c", "contact_hyperfine_field_T": null}}}, "ground_state": {"method": "r²SCAN+rVV10", "program": "dft", "energy_above_hull_meV_per_atom": 1, "magnetic_order": "antiferromagnetic", "kind_of_order_is_decided_in_this_method": false}, "notes_on_the_results": {"notes": ["At Sb the calculation gives a contact hyperfine field of size 47.6 T.", "By Löwdin's projections, Sb's valence shell holds 1.93 s and 2.43 p electrons, of which the p orbital along the axis of Vzz holds 0.82 electrons, and the two across it 0.80 each on average. These counts move charge from anions to cations, so they compare only between sites with like neighbours, and to about 0.03 electron. In our tests an imbalance of under 0.2 electron followed the gradient poorly. In a few test crystals an s electron was worth about −19 mm/s of shift, and a p electron +1.", "The remaining notes are on the crystal's structure and ground state.", "The magnetic order is undecided, since the lowest states are too close to rank with confidence.", "With an open 4f shell on Yb, the crystal may really have a gap: in our tests r²SCAN left none in NaYbS₂, to which HSE06 gave 2.2 eV.", "Spin–orbit coupling takes the ground state's density of states at the Fermi level from 0.88 to 1.05 per eV per atom. So large a change may come from a sharp peak, and is then unreliable."]}, "run_times": {"this_property": ["r²SCAN+rVV10 single point with electric field gradients, 2 runs (16 atoms, spin-polarised): 8.4 min (144 k-points) and 11 min (288 k-points) on 16 vCPUs (Intel Xeon).", "r²SCAN+rVV10 single point (16 atoms, 160 k-points, spin-polarised): 9.1 min on 16 vCPUs (Intel Xeon).", "Together these used 7.6 vCPU-hours."]}}